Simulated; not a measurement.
{"formula": "LaGaO3", "space_group": "Pnma", "property": "the gap in a hybrid whose share of exact exchange follows the crystal's screening", "method": {"name": "a dielectric-dependent hybrid, starting from the crystal as relaxed in r²SCAN", "program": "dft", "run_in": "DD-r²SCANH with spin–orbit coupling", "in_general": "DD-r²SCANH is r²SCAN with a share 1/ε∞ of exact exchange at every range. Elements beyond Ni bring spin–orbit coupling, except beside some lanthanides. Zero-point motion, narrowing wide gaps by up to 1 eV, is omitted. Allowing for both, over 39 solids (Riemelmoser et al., 2026, Nat. Commun. 17, 8323) its mean error was 0.1 eV for gaps under 4.5 eV and 0.4 above. HSE06 rivals it only below 2 eV. The DFT code gives the permittivity and the levels, and our own scripts find the band edges among them.", "caveats": ["This hybrid has no fitted number, but its authors chose r²SCAN as its base by agreement with measured band gaps, and this crystal may have been among those compared."]}, "notes": ["The DFT code calculated the crystal as relaxed in r²SCAN, with no atom moved, in the dielectric-dependent hybrid DD-r²SCANH, which here is r²SCAN with 21.6% exact exchange at every range."], "structure": {"cell": {"a": 5.501, "b": 7.782, "c": 5.522}, "sites": [["La", "4c", 0.0203, 0.25, 0.4947], ["Ga", "4a", 0, 0, 0], ["O", "4c", -0.0086, 0.25, 0.9307], ["O", "8d", 0.2261, 0.5371, 0.7267]], "relaxed_in": "r²SCAN", "starting_structure": "a measured one from the Crystallography Open Database"}, "values": {"band_gap_by_DD-r²SCANH_in_eV": 6.36, "excess_of_the_least_direct_gap_over_the_band_gap_by_DD-r²SCANH_in_eV": 0.09, "electronic_permittivity_by_r²SCAN": 4.63}, "notes_on_the_results": {"notes": ["That share is the inverse of the electronic permittivity, which by perturbation theory in r²SCAN is 4.63, the mean of the principal values 4.58, 4.60 and 4.73.", "Band gap in DD-r²SCANH, with spin–orbit coupling: 6.36 eV, indirect, from the zone-boundary point k = (0.5, 0, 0.5) to Γ. The least direct gap is 6.45 eV, at Γ. Without the coupling the band gap is the same. Here k is in the reciprocal axes of the conventional cell."]}, "run_times": {"this_calculation": ["r²SCAN DFPT permittivity and Born charges with their ground state (20 atoms, 36 k-points, 144-point k-mesh for the field's response in a reduced basis): 68 s on 16 vCPUs (AMD EPYC).", "r²SCAN-based global hybrid single point with band energies (20 atoms, 24 k-points, bands at 5 k-points): 3.6 min on 16 vCPUs (AMD EPYC).", "r²SCAN+SOC single point with band energies (20 atoms, 24 k-points, with a search for the band edges over many further k-points): 4.8 min on 16 vCPUs (AMD EPYC).", "r²SCAN-based global hybrid+SOC single point with band energies (20 atoms, 24 k-points, bands at 1 k-point): 6.2 min on 32 vCPUs (AMD EPYC).", "Together these used 5.9 vCPU-hours."]}}